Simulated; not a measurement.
{"formula": "Mg12Au2Ga5", "space_group": "C2/m", "property": "relaxed structure and formation energy", "method": {"name": "r²SCAN", "program": "dft", "known_error": "On alloys and other crystals with few anions or none in our tests, it missed measured formation enthalpies by 0.05 eV per atom and volumes by 1.5% on average. Its competing phases and elements may have used any of our builds. Put on one zero, their energies agreed within 0.13 meV per atom in nine of ten, but about one magnetic run in fifty ended in another state."}, "notes": ["The values with spin–orbit coupling rest on a further run, with no atom moved. All the others leave it out.", "The hull is built from a list of measured and predicted phases of these elements, in the same method. Most of those were relaxed by a learned potential and then loosely by DFT, which in a few left the potential's cell as it was.", "In our tests the cohesive energies of 22 transition metals missed by 0.4 eV per atom on average, and a compound carries its elements' errors in proportion.", "The states at the Fermi level are averaged over about 0.1 eV.", "A label such as Mg1 counts that element's sites, in the structure's order.", "The formation energy is relative to hcp Mg, fcc Au and α-Ga.", "Our list of phases has no other structure of this formula, so none was compared."], "values": {"formation_energy_eV_per_atom": -0.196, "energy_above_hull_meV_per_atom": 84, "cohesive_energy_eV_per_atom": 2.38, "band_gap_eV": 0.0, "states_at_fermi_level_per_eV_per_atom": 0.32, "unenhanced_sommerfeld_coefficient_mJ_per_K2_per_mol_of_atoms": 0.74, "density_g_per_cm3": 4.56, "volume_Å3_per_atom": 19.83, "magnetic_order": "none", "formation_energy_with_spin_orbit_eV_per_atom": -0.203, "band_gap_with_spin_orbit_eV": 0.0, "states_at_fermi_level_with_spin_orbit_per_eV_per_atom": 0.31, "dimensions_of_bonding": 3, "is_polar": false, "nearest_neighbours_Å": {"Mg–Au": 2.66, "Ga–Ga": 2.73, "Au–Ga": 2.74, "Mg–Ga": 2.76}, "neighbours": {"Mg1": "3 Ga (1 at 2.83, 1 at 3.15 and 1 at 3.28 Å), 2 Au at 2.98 Å and 8 Mg (5 at 2.99 to 3.05 and 3 at 3.47 to 3.61 Å)", "Mg2": "3 Ga (1 at 2.81, 1 at 2.82 and 1 at 3.16 Å), 2 Au at 2.98 Å and 8 Mg at 3.02 to 3.61 Å", "Mg3": "4 Ga (1 at 2.82, 1 at 2.91 and 2 at 2.96 Å), 1 Au at 2.89 Å and 7 Mg at 3.02 to 3.35 Å", "Mg4": "1 Au at 2.66 Å, 3 Ga (1 at 2.76, 1 at 2.91 and 1 at 2.93 Å) and 7 Mg at 3.05 to 3.47 Å", "Au": "8 Mg (2 at 2.66, 2 at 2.89 and 4 at 2.98 Å) and 2 Ga at 2.74 Å", "Ga1": "2 Ga at 2.73 Å and 10 Mg (4 at 2.91, 4 at 2.96 and 2 at 3.15 Å) [icosahedron]", "Ga2": "2 Ga at 2.73 and 3.07 Å and 8 Mg at 2.81 to 2.93 Å", "Ga3": "2 Au at 2.74 Å, 7 Mg at 2.76 to 3.28 Å and 1 Ga at 3.07 Å"}, "shortest_distances_of_other_pairs_Å": {"Au–Au": 3.86}, "lowest_mixture_of_other_formulas": [{"formula": "Mg3Au", "space_group": "P6_3cm", "share_of_atoms": 0.421, "formation_energy_eV_per_atom": -0.434, "structure_is_from": "the Materials Project"}, {"formula": "MgGa", "space_group": "Cmcm", "share_of_atoms": 0.421, "formation_energy_eV_per_atom": -0.173, "structure_is_by_analogy": true}, {"formula": "Mg2Ga", "space_group": "P-62c", "share_of_atoms": 0.158, "formation_energy_eV_per_atom": -0.154, "structure_is_from": "the Materials Project"}], "energy_above_that_mixture_meV_per_atom": 84}, "structure": {"cell": {"a": 11.528, "b": 9.004, "c": 7.312, "beta": 96.95}, "sites": [["Mg", "4i", 0.1115, 0, 0.1275], ["Mg", "4i", 0.4219, 0, 0.2713], ["Mg", "8j", 0.1107, 0.2723, 0.3761], ["Mg", "8j", 0.1441, 0.1719, 0.7784], ["Au", "4g", 0, 0.2859, 0], ["Ga", "2c", 0, 0, 0.5], ["Ga", "4i", 0.2353, 0, 0.4863], ["Ga", "4i", 0.3372, 0, 0.8934]], "relaxed_in": "r²SCAN", "before_relaxation": {"source": "a calculated one from the Alexandria database", "space_group": "C2/m", "cell": {"a": 11.704, "b": 9.101, "c": 7.335, "beta": 97.29}, "sites": [["Mg", "4i", 0.1117, 0, 0.1267], ["Mg", "4i", 0.4247, 0, 0.2749], ["Mg", "8j", 0.1105, 0.2701, 0.3755], ["Mg", "8j", 0.1466, 0.1751, 0.7803], ["Au", "4g", 0, 0.283, 0], ["Ga", "2c", 0, 0, 0.5], ["Ga", "4i", 0.2373, 0, 0.4867], ["Ga", "4i", 0.3382, 0, 0.8926]]}}, "notes_on_the_results": {"notes": ["DFT reaches this structure both by itself and after a learned potential has taken the relaxation's first steps. No distortion of lower symmetry was looked for, except any that an order of spins or orbitals brings, so the crystal may be unstable against one.", "No moments survive from a start with parallel spins."]}, "run_times": {"relaxation_and_ground_state": ["The learned potential PET-MAD, first guess at the structure, which DFT may not use (19 atoms): 17 s on 4 vCPUs (AMD EPYC).", "r²SCAN single point, 2 runs (19 atoms, 24 k-points, spin-polarised): 16 to 25 s each on 4 vCPUs (AMD EPYC).", "r²SCAN single point, 3 runs (19 atoms): from 6 s (90 k-points, light settings) to 45 s (288 k-points) on 16 vCPUs, summing to 61 s.", "r²SCAN relaxation, 3 runs (19 atoms): from 12 s (48 k-points, 5 steps) to 43 s (5×5×5 k-mesh, 9 steps) on 16 vCPUs (Intel Xeon), summing to 74 s.", "r²SCAN single point with band energies (19 atoms, 147 k-points, bands at 181 k-points): 58 s on 16 vCPUs (Intel Xeon).", "r²SCAN single point with density of states (19 atoms, 50 k-points, 400-point k-mesh for the density of states): 10 s on 16 vCPUs (AMD EPYC).", "r²SCAN+SOC single point with density of states (19 atoms, 50 k-points, 400-point k-mesh for the density of states): 95 s on 16 vCPUs (Intel Xeon).", "Together these used 83 vCPU-minutes."]}}